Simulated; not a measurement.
{"formula": "Gd2Cu2In", "space_group": "P4/mbm", "property": "plasma frequency and Fermi velocity", "method": {"name": "r²SCAN", "program": "The DFT code and BoltzTraP2 26.3.1", "known_error": "In our tests on 28 metals, its plasma frequencies missed the measured ones by 13% in the median and were mostly too high, most of all in the magnets Fe and FeSn, at 1.7 and 2.6 times the measured."}, "notes": ["BoltzTraP2 interpolated the bands from 644 irreducible k-points. The sums over the Fermi surface are at 300 K, without spin–orbit coupling. The plasma frequency is Drude's, unscreened. All electrons are taken to have one mean free path λ, which isn't calculated. Correlations that make electrons heavier are left out.", "These are the figures of the magnetic order that is given, and can change much with that order.", "The remaining notes are on the crystal's structure and ground state.", "r²SCAN can choose the wrong magnetic order in a metal."], "values": {"plasma_frequency_eV": 3.73, "rms_fermi_velocity_1e5_m_per_s": 4.97, "resistivity_times_mean_free_path_1e-16_ohm_m2": 18.5, "lowest_plasma_frequency_eV": 3.02, "highest_plasma_frequency_eV": 4.84, "resistivity_times_mean_free_path_along_best_axis_1e-16_ohm_m2": 10.5, "resistivity_times_mean_free_path_along_worst_axis_1e-16_ohm_m2": 30.1, "spin_polarisation_of_current_percent": -23}, "structure": {"cell": {"a": 7.494, "c": 3.845}, "sites": [["Gd", "4g", 0.1738, 0.6738, 0], ["Cu", "4h", 0.3809, 0.8809, 0.5], ["In", "2b", 0, 0, 0.5]], "relaxed_in": "r²SCAN", "starting_structure": "a calculated one from the Open Quantum Materials Database"}, "ground_state": {"method": "r²SCAN", "program": "dft", "energy_above_hull_meV_per_atom": 0, "magnetic_order": "ferromagnetic"}, "notes_on_the_results": {"notes": ["The plasma frequency is 3.02 eV in the ab plane and 4.84 along c, with a root mean square of 3.73.", "The resistivity times λ is 30.1 × 10⁻¹⁶ Ω m² in the ab plane and 10.5 along c, with a harmonic mean of 18.5.", "The mean plasma frequency is 2.31 eV for the majority spin and 2.92 eV for the minority spin, which add in squares. In these sums the two spins have 0.24 and 0.23 states per eV and atom, with root-mean-square velocities of 4.33 and 5.55 × 10⁵ m/s. With one relaxation time, the current's spin polarisation is 23%, in favour of the minority spin."]}, "run_times": {"this_property": ["r²SCAN single point with band energies, 8 runs (10 atoms, 512 k-points, spin-polarised): from 23 s (bands at 48 k-points) to 60 s (bands at 320 k-points) on 16 vCPUs (AMD EPYC), summing to 6.0 min.", "BoltzTraP2, band interpolation and Boltzmann transport, 4 runs (10 atoms, 18 bands): from 7 s (48 irreducible k-points) to 14 s (252 irreducible k-points) on 4 vCPUs (AMD EPYC), summing to 39 s.", "Together these used 99 vCPU-minutes."]}}